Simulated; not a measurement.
{"step": "CH3CH* → CH3* + CH*", "face": "Ir(111)", "about": "Part of a network of reactions for the thermal atomic layer deposition of Ir on itself. The slab was cut from the crystal at rev-vdW-DF2's lattice (a = 3.859 Å), and is 11.1 Å thick, with its lowest 67% of atoms held. In rev-vdW-DF2's tests of this slab with Cl, CO and an adatom, a finer k-mesh than the energies' moved an energy of adsorption by up to 0.02 eV (1.0%), a wider cell (where the site was the same) by 0.05 eV (2.3%), and more held layers by 0.06 eV (2.9%), where the percentages are of those energies' mean size.", "method": "Plane-wave PAW DFT in our DFT code. rev-vdW-DF2 made the structures and vibrations, from starts that learned potentials proposed, and r²SCAN+rVV10, optB88-vdW and RPBE are single points on those structures. optB88-vdW is close kin to rev-vdW-DF2, so their agreement shows little, and RPBE has no dispersion, so it binds large fragments too weakly. A star marks what is adsorbed. Each fragment is alone in its cell on a clean face, where a film that grows is crowded and rough. Energies are electronic, with no zero-point energy unless they say so. The slab is Ir96, with its lowest 64 atoms held, in a cell of 1.03 nm² by 27.5 Å, with a dipole correction. Its k-mesh is 2×2 shifted for structures and 3×3 shifted for energies, which are extrapolated from a Gaussian smearing of 0.2 eV. Each energy had a search for lower electronic states. rev-vdW-DF2's also tested for a magnet, and the other methods have spin only where it found one. Wavenumbers are with the slab held still, so by the reduced mass the stretch of a bond to one of its atoms is too low, by up to about half where that atom is much the lighter. Reactants and products are each at their lowest found, and apart, from runs that aren't among those timed here. Atoms count as bonded within 1.22 times the sum of their covalent radii plus 0.1 Å, and hollows of different stacking aren't told apart.", "search": "The learned potential PET-MAD began 18 scans and 40 guesses with the bonds half made, and refined the lowest, which it also tried at 24 other places. DFT tried 2 of the lowest paths, and a lower one may exist. Moves between sites and conformers are taken to be faster than the step. One calculator jumped between all these structures, which is the likely cause of any warning on its trajectory's energy.", "known_errors": ["Against 15 barriers of small molecules on Ru, Rh, Ir and NiAl, derived from measurements (three are those of functionals that match molecular beams, one of them RPBE), the mean absolute error was 0.41 eV (46% of the mean size) in rev-vdW-DF2, 0.50 (55%) in r²SCAN+rVV10, 0.35 (39%) in optB88-vdW and 0.16 (18%) in RPBE. On average rev-vdW-DF2 put the 7 from the gas 0.56 eV (77%) too low, the 5 splittings on the surface 0.29 eV (31%) too low and the 3 recombinations 0.28 eV (22%) too high. In rev-vdW-DF2, 29 differences between them of over 0.2 eV (0.87 on average) were 58% off, and 86% had the right sign. So rev-vdW-DF2 missed our pass mark (0.2 eV and 25%, with differences under 50% off and 85% right in sign). RPBE met it. Trends between faces are barely tested. No measured case had a halogen, a precursor or a large ligand, or was on Mo or a silicide.", "A random 162 steps were searched again on PET-MAD alone, about three times as hard and from another seed. In rev-vdW-DF2 its top was over 0.1 eV lower (about 14% of a typical barrier) in 24, and that much higher in 11. Only 10 of the lower ones were converged saddles that lead to the products, and those were at most 0.5 eV lower.", "As a test of the program alone, VASP made r²SCAN+rVV10 single points on the same structures for 1099 steps of smaller fragments without spin. Its barriers differed from our DFT code's by a mean 0.004 eV (0.6% of their mean size), and by at most 0.03."], "outcome": "The top is a saddle that was converged on DFT's forces, with a negative curvature along its mode. DFT relaxations from its two sides gave the structures before and after it. Those could stop at 0.05 eV/Å, so either may be a shelf and no true minimum.", "top_above_the_reactants_eV": {"rev-vdW-DF2": 0.89, "r²SCAN+rVV10": 0.87, "optB88-vdW": 0.97, "RPBE": 0.97, "range": "0.10 eV, 11% of their mean size (0.10 eV without RPBE)"}, "reaction_energy_eV": {"rev-vdW-DF2": -0.47, "r²SCAN+rVV10": -0.55, "optB88-vdW": -0.44, "RPBE": -0.43, "range": "0.12 eV, 25% of their mean size (0.11 eV without RPBE)", "signs": "agree"}, "rates": {"about": "By transition-state theory, at kT/h over the highest in free energy of the top and the two sides, with no tunnelling, diffusion or count of equivalent paths. Where two fragments meet, a constant is per site, and is to be multiplied by both coverages. The adsorbate's atoms vibrate harmonically on a rigid slab, with imaginary modes and those under 50 cm⁻¹ raised to that, which understates the entropy of what is loosely bound.", "°C": [200, 300, 400], "forward": {"rev-vdW-DF2_zero_point_change_to_the_top_eV": -0.06, "rev-vdW-DF2_prefactor_over_the_top_at_300_°C_per_s": "5.1e+12", "log10_rate_constant_per_s": {"rev-vdW-DF2": [3.8, 5.4, 6.6], "r²SCAN+rVV10": [4.0, 5.5, 6.7], "optB88-vdW": [3.0, 4.7, 6.0], "RPBE": [3.0, 4.7, 6.0], "range": [1.0, 0.8, 0.7], "range_without_RPBE": [1.0, 0.8, 0.7]}}, "backward": {"rev-vdW-DF2_zero_point_change_to_the_top_eV": 0.0, "rev-vdW-DF2_prefactor_over_the_top_at_300_°C_per_s": "1.3e+12", "log10_rate_constant_per_s": {"rev-vdW-DF2": [-2.3, 0.2, 2.0], "r²SCAN+rVV10": [-3.1, -0.4, 1.4], "optB88-vdW": [-2.9, -0.2, 1.6], "RPBE": [-2.8, -0.2, 1.7], "range": [0.8, 0.6, 0.6], "range_without_RPBE": [0.8, 0.6, 0.6]}}}, "in_rev-vdW-DF2": {"apart": {"CH3CH*": "C to 2 Ir", "CH3*": "C to 1 Ir", "CH*": "C to 3 Ir"}, "along_the_path": {"before": {"eV_against_the_top_on_the_structures_mesh": -0.83, "parting_C1–C3_Å": 1.51, "bonded": "C to 2 Ir"}, "top": {"eV_against_the_top_on_the_structures_mesh": 0.0, "parting_C1–C3_Å": 1.85, "bonded": "C to 3 Ir; C to 1 Ir"}, "after": {"eV_against_the_top_on_the_structures_mesh": -1.13, "parting_C1–C3_Å": 2.64, "bonded": "C to 3 Ir; C to 1 Ir"}}, "at_the_top": {"bonds_to_the_slab_Å": {"C1–Ir(s)": [2.05, 2.06, 2.14], "C3–Ir(s)": [2.34]}, "own_bonds_Å": {"C1–H2": 1.1, "C1–C3": 1.85, "C3–H4": 1.09, "C3–H5": 1.09, "C3–H6": 1.11}, "bader_charge_e": -0.22, "bader_charges_e": {"C1": -0.37, "H2": 0.11, "C3": -0.14, "H4": 0.05, "H5": 0.05, "H6": 0.07}, "work_function_eV": {"clean": 5.75, "with_it": 5.08}, "d_band_centre_of_the_bonded_atoms_when_clean_eV": -2.13, "largest_move_of_a_slab_atom_Å": 0.11, "wavenumbers_cm-1": "480i 105 273 286 329 432 469 582 814 860 1080 1208 1382 1387 2879 2965 3004 3082", "structure_Å": "C1 0.00 0.00 1.41; H2 -0.53 0.32 2.32; C3 1.33 -0.78 2.44; H4 0.66 -1.45 2.99; H5 1.60 0.13 2.99; H6 2.26 -1.33 2.24; Ir(s) -1.31 -0.86 0.08; Ir(s) 0.09 1.57 0.08; Ir(s) 1.47 -0.85 0.11"}}, "run_times": ["a search for a fragment's poses with the learned potential PET-MAD (102 atoms): 210 s on 16 vCPUs (AMD EPYC).", "a search for a step's saddles with the learned potential PET-MAD (102 atoms): 1,061 s on 16 vCPUs (AMD EPYC).", "rev-vdW-DF2 search for a saddle and its ends in our DFT code, with the learned potential PET-MAD choosing the steps (102 atoms): 675 s on 16 vCPUs (AMD EPYC).", "rev-vdW-DF2 relaxation of a slab in our DFT code (96 atoms): 58 s on 16 vCPUs (AMD EPYC).", "rev-vdW-DF2 single point on a slab in our DFT code, with a search for lower electronic states, 3 runs (96 to 102 atoms): 30 to 457 s each on 16 vCPUs (AMD EPYC).", "r²SCAN+rVV10 single point on a slab in our DFT code, with a search for lower electronic states, 2 runs (96 to 102 atoms): 197 to 206 s each on 16 vCPUs (AMD EPYC).", "optB88-vdW single point on a slab in our DFT code, with a search for lower electronic states, 2 runs (96 to 102 atoms): 52 to 78 s each on 16 vCPUs (AMD EPYC).", "RPBE single point on a slab in our DFT code, with a search for lower electronic states, 2 runs (96 to 102 atoms): 39 to 49 s each on 16 vCPUs (AMD EPYC).", "rev-vdW-DF2 force constants of an adsorbate by finite differences in our DFT code (102 atoms): 748 s on 16 vCPUs (AMD EPYC)."]}